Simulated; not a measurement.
{"formula": "Na3Li(SO4)2·6H2O", "space_group": "R3c", "property": "relaxed structure and ground state", "method": {"name": "r²SCAN0", "program": "dft", "in_general": "The crystal is relaxed with density functional theory in a plane-wave PAW code, using r²SCAN0, a hybrid of r²SCAN with a quarter of exact exchange, with spin. DFT starts from a learned potential's guess (PET-MAD or PET-OMat) where that lies near the starting structure, and from the starting structure too where the guess goes far. A few collinear magnetic orders are tried wherever a moment survives, and the relaxation keeps the starting symmetry unless such an order lowers it. All this is at 0 K, for perfectly ordered crystals, without zero-point energy, spin–orbit coupling, a Hubbard U or long-range dispersion forces. Here r²SCAN relaxes each crystal first and searches its magnetic orders. r²SCAN0 then relaxes it again on a coarser k-mesh, and its energy is corrected to the usual mesh by the change that r²SCAN shows between the two. In HSE06, where we tested it, that leaves an error of about 2 meV per atom in an insulator, and up to 20 in a metal. Where both functionals give a crystal no moments and a gap of over 0.15 eV, and r²SCAN shows that the coarser mesh displaces its structure, that is corrected in the same way."}, "values": {"volume_Å3_per_atom": 9.38, "density_g_per_cm3": 2.08, "formation_energy_eV_per_atom": -1.49, "band_gap_eV": 8.28, "least_direct_gap_eV": 8.28, "magnetic_order": "none"}, "structure": {"cell": {"a": 8.34, "c": 29.896}, "sites": [["Na", "18b", 0.0296, 0.2639, 0], ["Li", "6a", 0, 0, 0.2603], ["H", "18b", 0.0027, 0.3286, 0.8742], ["H", "18b", 0.0398, 0.4387, 0.459], ["H", "18b", 0.101, 0.3403, 0.4249], ["H", "18b", 0.1484, 0.4562, 0.2394], ["S", "6a", 0, 0, 0.1492], ["S", "6a", 0, 0, 0.3984], ["O", "6a", 0, 0, 0.1975], ["O", "6a", 0, 0, 0.4475], ["O", "18b", 0.0601, 0.188, 0.3817], ["O", "18b", 0.1209, 0.427, 0.208], ["O", "18b", 0.1453, 0.4288, 0.4495], ["O", "18b", 0.186, 0.4872, 0.2986]], "relaxed_in": "r²SCAN0", "starting_structure": "a calculated one from the Open Quantum Materials Database", "before_relaxation": {"space_group": "R3c", "cell": {"a": 8.251, "c": 29.656}, "sites": [["Na", "18b", 0.03, 0.2608, 0], ["Li", "6a", 0, 0, 0.2619], ["H", "18b", 0.0055, 0.3261, 0.8746], ["H", "18b", 0.0327, 0.4371, 0.4593], ["H", "18b", 0.0995, 0.3383, 0.4242], ["H", "18b", 0.1503, 0.4543, 0.2407], ["S", "6a", 0, 0, 0.1489], ["S", "6a", 0, 0, 0.3978], ["O", "6a", 0, 0, 0.198], ["O", "6a", 0, 0, 0.4479], ["O", "18b", 0.0655, 0.1936, 0.3806], ["O", "18b", 0.121, 0.4247, 0.2082], ["O", "18b", 0.1422, 0.4257, 0.4503], ["O", "18b", 0.1828, 0.4827, 0.2978]]}}, "notes_on_the_results": {"notes": ["Relaxed Na₃Li(SO₄)₂·6H₂O: space group R3c, 64 atoms in the primitive cell, 9.38 Å³ per atom, 2.08 g/cm³", "Neighbours: Na has 6 O at 2.33 to 2.61 Å [NaO₆ octahedron, uneven bonds, angles 78 to 104°]. Li has 4 O (1 at 1.88 and 3 at 1.93 Å) [LiO₄ tetrahedron]. H1, H2 and H4 have 1 O at 0.97 Å, and face 1 O at 1.79 to 1.93 Å (O–H···O 160 to 175°). H3 has 1 O at 0.97 Å, and faces 1 O at 1.72 Å (O–H···O 170°). S1 and S2 have 4 O at 1.44 to 1.48 Å. O1 has 1 S at 1.44 Å and 1 Li at 1.88 Å. O2 has 1 S at 1.47 Å and 3 Na at 2.61 Å. O3 and O6 have 1 S at 1.47 to 1.48 Å and 1 Na at 2.33 to 2.46 Å. O4 has 2 H at 0.97 Å (104° apart) and 2 Na at 2.35 Å (Na–O–Na 101°). O5 has 2 H at 0.97 Å (106° apart), 1 Li at 1.93 Å and 1 Na at 2.40 Å. The shortest Na–Na distance is 3.62 Å and Na–Li 3.74 Å.", "Formation energy: −1.490 eV per atom, from bcc Na (space group Im-3m), bcc Li (space group Im-3m), H₂ molecules, orthorhombic S₈ (space group Fddd) and O₂ molecules.", "Magnetism: no moments.", "r²SCAN had relaxed the crystal to 9.49 Å³ per atom.", "Band gap (r²SCAN0): 8.28 eV, direct, at Γ. On this structure r²SCAN's gap is 5.98 eV, and direct."]}, "run_times": {"this_calculation": ["The learned potential PET-MAD, first guess at the structure, which DFT may not use (64 atoms): 16 s on 4 vCPUs (Intel Xeon).", "r²SCAN single point, 3 runs (64 atoms): from 17 s (25 k-points, spin-polarised) to 33 s (108 k-points) on 16 vCPUs, summing to 72 s.", "r²SCAN single point (64 atoms, 2×2×2 k-mesh): 9 s on 4 vCPUs (AMD EPYC).", "r²SCAN relaxation (64 atoms, 25 k-points, 5 steps): 43 s on 16 vCPUs (AMD EPYC).", "r²SCAN0 relaxation (64 atoms, 2×2×2 k-mesh, 6 steps): 57 s on 16 vCPUs (AMD EPYC).", "r²SCAN single point with band energies, 2 runs (64 atoms, 25 k-points): 15 s (bands at 26 k-points) and 22 s (bands at 4 k-points) on 16 vCPUs.", "r²SCAN0 single point (64 atoms, 16 k-points): 30 s on 16 vCPUs (AMD EPYC).", "Together these used 65 vCPU-minutes."]}}